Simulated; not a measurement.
{"formula": "SrScIr4", "space_group": "F-43m", "property": "Bader charges", "method": {"name": "r²SCAN, with Bader's analysis of the density", "program": "our DFT code", "known_error": "In our tests on over 100 crystals, our DFT code's and VASP's mean charges of an element differed by 0.01 e in the median, and by about 0.3 e at most, in perchlorates, where our DFT code's match a calculation with all the electrons."}, "notes": ["A Bader charge is not an oxidation state: in a salt it's usually smaller, and in an alloy it also counts how the atoms share the space.", "Our own script averages the atoms' charges, and gives any maximum of the density on a bond between two like atoms of a non-metal or metalloid to those atoms.", "Electrons between the atoms, as in an electride, count as an atom's unless the density has a maximum there.", "The values leave out spin–orbit coupling."], "structure": {"cell": {"a": 7.528}, "sites": [["Sr", "4a", 0, 0, 0], ["Sc", "4c", 0.25, 0.25, 0.25], ["Ir", "16e", 0.6247, 0.6247, 0.6247]], "relaxed_in": "r²SCAN", "starting_structure": "a calculated one from the Alexandria database"}, "values": {"mean_charges_e": {"Sr": 1.28, "Sc": 1.7, "Ir": -0.75}, "mean_basin_volumes_Å3": {"Sr": 15.0, "Sc": 11.3, "Ir": 20.1}}, "ground_state": {"method": "r²SCAN", "program": "our DFT code", "energy_above_hull_meV_per_atom": 112, "magnetic_order": "none"}, "run_times": {"this_property": ["Our DFT code, r²SCAN single point with Bader charges (6 atoms, 1,024 k-points): 20 s on 4 vCPUs (Intel Xeon)."]}}